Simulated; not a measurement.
{"formula": "Ba6SrMg5", "space_group": "Immm", "property": "orbital make-up of the electronic states", "method": {"name": "r²SCAN, with Löwdin's projections of the states", "program": "our DFT code", "known_error": "In our tests on 61 crystals, our DFT code and VASP agreed within 0.05 eV on a centre and 1 point on a share nine times in ten, but another choice of orbitals often changes a share by 10 to 60% of itself, and typically moves a centre by 0.1 eV, or by 0.3 for an early metal's d and 0.7 for a metal's p."}, "notes": ["Our DFT code projects the states on free atoms' orbitals, made orthogonal by Löwdin's method, and our own script averages over energy, so counts and shares are approximate.", "A shell's centre is the mean energy of the middle 80% of its filled states, over all its element's atoms, and its marks are the means around their 10% and 90% points. Its count includes its share of the bonds, so a formally empty shell has one too.", "Energies are from the Fermi level, and states are counted down to −17 eV. A shell may have gaps between its marks, so its centre is a mean and needn't be a level. Weight in a distant band can pull a mark far out, and the centre too.", "Densities of states are of both spins, and are converged to about 5%, except beside narrow peaks and in dips. Those at the Fermi level are averaged over about 0.1 eV, so beside a steep edge they take in its tail.", "The rest of the states lies in shells that aren't named, such as most elements' outer s, or in no orbital, as between the atoms. Most metals' empty p shells aren't projected on, so their neighbours' counts and shares take in part of that weight.", "The empty d shells of Ba and Sr are projected on for the shares, and not for the counts.", "The d shells of Ba and Sr are wide enough to take in part of the neighbours' states, so their weight at the Fermi level can be too high.", "These states are calculated without spin–orbit coupling, which would split Ba 5p."], "structure": {"cell": {"a": 6.292, "b": 9.039, "c": 18.784}, "sites": [["Ba", "4g", 0, 0.276, 0], ["Ba", "8l", 0, 0.2367, 0.3252], ["Sr", "2b", 0, 0.5, 0.5], ["Mg", "2c", 0.5, 0.5, 0], ["Mg", "4i", 0, 0, 0.1527], ["Mg", "4j", 0.5, 0, 0.3329]], "relaxed_in": "r²SCAN", "starting_structure": "a calculated one from the Alexandria database"}, "values": {"filled_shells": {"Ba 5p": {"electrons_per_atom": 6.0, "centre_eV": -14.36, "lower_mark_eV": -14.5, "upper_mark_eV": -14.2}}, "states_at_the_fermi_level_per_eV_per_atom": 0.95, "mean_states_per_eV_per_atom_in_ranges_from_the_fermi_level": {"−1.5 to 0 eV": 0.75, "−0.3 to 0 eV": 1.06, "0 to 0.3 eV": 1.08, "0 to 1.5 eV": 1.04}, "shares_at_the_fermi_level_percent": {"Ba 5d": 64, "Sr 4d": 9, "the rest": 27}, "states_at_the_fermi_level_per_eV_per_atom_of_its_element": {"Ba 5d": 1.21, "Sr 4d": 1.07}}, "ground_state": {"method": "r²SCAN", "program": "our DFT code", "energy_above_hull_meV_per_atom": 50, "magnetic_order": "none"}, "notes_on_the_results": {"notes": ["Within 1.5 eV of the Fermi level the density of states, per eV and atom and averaged over about 0.1 eV, is highest (1.32) at +1.20 eV. Within 1.5 eV of the Fermi level it is lowest (0.35) at the lower end of that range."]}, "run_times": {"this_property": ["Our DFT code, r²SCAN single point with density of states, 2 runs (12 atoms, 6×6×6 k-mesh, 11×11×11 k-mesh for the density of states): 62 to 74 s each on 16 vCPUs (AMD EPYC).", "Of these, the runs added for the analysis of the shells (methods run: r²SCAN) used 17 vCPU-minutes.", "Of these, the runs added for the analysis of the Fermi level (methods run: r²SCAN) used 20 vCPU-minutes.", "A calculation may also rest on runs that weren't added for it."]}}